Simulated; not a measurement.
{"formula": "Sr4GeP4", "space_group": "P4_2/nmc", "property": "refractive index and optical absorption", "method": {"name": "r²SCAN+rVV10 by independent particles, moved to HSE06's gap, without excitons, local fields, phonons or spin–orbit coupling", "program": "dft", "known_error": "In our tests on 54 crystals with direct gaps over 1.2 eV, it missed the refractive index measured below the gap by 3% on average, while Abbe numbers were about a quarter too high, and absorption near the edge was often only half the measured."}, "caution": "Some of these results are doubtful; see the notes after them.", "structure": {"origin_choice": 2, "cell": {"a": 8.714, "c": 6.407}, "sites": [["Sr", "8g", 0.25, 0.0186, 0.5679], ["Ge", "2a", 0.75, 0.25, 0.75], ["P", "8g", 0.25, 0.5235, 0.0468]], "relaxed_in": "r²SCAN+rVV10", "starting_structure": "a calculated one from the Alexandria database"}, "values": {"refractive_index_at_long_wavelengths": 2.8, "electronic_permittivity": 7.87, "refractive_index_at_589_nm": 3.35, "refractive_index_at_589_nm_by_polarisation": {"across c": 3.42, "along c": 3.22}, "birefringence_at_long_wavelengths": 0.047, "birefringence_at_589_nm": 0.198, "abbe_number": null, "onset_of_direct_absorption_at_1_per_μm_eV": 1.57, "onset_above_band_gap_eV": 0.6, "onset_of_direct_absorption_at_10_per_μm_eV": 2.15, "direct_absorption_at_589_nm_per_μm": 9.1, "efficiency_of_an_ideal_solar_cell_0.5_μm_thick_by_direct_absorption_percent": 18.3}, "ground_state": {"method": "r²SCAN+rVV10", "program": "dft", "energy_above_hull_meV_per_atom": 31, "magnetic_order": "none"}, "notes_on_the_results": {"notes": ["Every transition is moved up by 0.42 eV, which makes the least direct gap 0.98 eV, as in HSE06. That is also its band gap.", "The transition across r²SCAN+rVV10's least direct gap, at Γ, is forbidden or nearly so: its Kane energy 2|p|²/m is under 0.01 eV. The first transition at that point whose mean Kane energy is 1 eV or more lies 1.03 eV higher.", "Direct absorption that is under 1 per μm, but can still matter in a thick piece, begins at the least direct gap of 0.98 eV.", "Some polarisation reaches 1 per μm at 1.54 eV, and at 1.67 eV all of them do, a spread of 0.13 eV. By axis, it is first reached at 1.54 eV across c and 1.67 eV along c.", "Up to 8 eV, the mean ε₂, smoothed by 0.1 eV, has peaks of 8.3 at 3.7 eV and 9.8 at 5.5 eV.", "Light of 589 nm lies above the direct gap, so the index there is the real part of a complex one, which we haven't tested and which can change fast with the wavelength. The mean index rises by 0.0410 from 656 to 486 nm, for an Abbe number of 57.3, which doesn't count, since the crystal absorbs at or near those wavelengths.", "Sunlight (AM1.5G) offers 49.6 mA/cm² above the band gap of 0.98 eV, of which a film 500 nm thick on a mirror, with no reflection at its front, absorbs 29.5. With only the radiative loss of a perfect absorber with that gap, a film's efficiency would be 18.3%.", "The onsets share the error of HSE06's gap. In our tests on 27 semiconductors to which it gave under 1 eV, HSE06 missed the measured gap by 0.2 eV on average.", "The remaining notes are on the crystal's structure and ground state.", "The crystal lies 31 meV per atom above another structure of this formula, one from the Materials Project in space group P-43n.", "At its size, the gap in r²SCAN+rVV10 is typically 20 to 40% too narrow, by our tests, and can be under half the real one."]}, "run_times": {"this_property": ["HSE06 single point with band energies (18 atoms, 45 k-points, bands at 5 k-points): 42 s on 16 vCPUs (AMD EPYC).", "r²SCAN+rVV10 single point with independent-particle optics, 2 runs (18 atoms, 72 k-points): 42 s (1 k-point for the optics, 68 empty bands) and 12 min (127 empty bands, k·p interpolation between the k-points) on 4 vCPUs (AMD EPYC).", "Together these used 62 vCPU-minutes."]}}